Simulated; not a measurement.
{"formula": "La6C2N", "space_group": "C2/m", "property": "Bader charges", "method": {"name": "r²SCAN+rVV10, with Bader's analysis of the density", "program": "our DFT code", "known_error": "In our tests on over 100 crystals, our DFT code's and VASP's mean charges of an element differed by 0.01 e in the median, and by about 0.3 e at most, in perchlorates, where our DFT code's match a calculation with all the electrons."}, "notes": ["Sites are numbered by element in the order of the structure's list, and are given only where an element's atoms differ by 0.05 e or more.", "A Bader charge is not an oxidation state: in a salt it's usually smaller, and in an alloy it also counts how the atoms share the space.", "Our own script averages the atoms' charges, and gives any maximum of the density on a bond between two like atoms of a non-metal or metalloid to those atoms.", "Electrons between the atoms, as in an electride, count as an atom's unless the density has a maximum there."], "caution": "The crystal's structure or ground state is in some doubt; see the notes after the results.", "structure": {"cell": {"a": 18.293, "b": 3.713, "c": 7.639, "beta": 110.73}, "sites": [["La", "4i", 0.1463, 0, 0.0858], ["La", "4i", 0.183, 0, 0.5809], ["La", "4i", 0.4856, 0, 0.7586], ["C", "4i", 0.336, 0, 0.6672], ["N", "2a", 0, 0, 0]], "relaxed_in": "r²SCAN+rVV10", "starting_structure": "a calculated one from the Alexandria database"}, "values": {"mean_charges_e": {"La": 0.96, "C": -1.97, "N": -1.8}, "charges_of_unlike_sites_e": {"La1": 0.95, "La2": 1.01, "La3": 0.92}, "mean_basin_volumes_Å3": {"La": 32.1, "C": 17.8, "N": 14.7}}, "ground_state": {"method": "r²SCAN+rVV10", "program": "our DFT code", "energy_above_hull_meV_per_atom": 3, "magnetic_order": "ferromagnetic", "kind_of_order_is_decided_in_this_method": false}, "notes_on_the_results": {"notes": ["The remaining notes are on the crystal's structure and ground state.", "The magnetic order is undecided, since a rougher run with opposed spins, which are slight within the atomic spheres, ended near or below parallel spins and wasn't followed up. DFT often gives a metal weak moments that the real one lacks, so this one's may not be real."]}, "run_times": {"this_property": ["Our DFT code, r²SCAN+rVV10 single point with Bader charges (9 atoms, 405 k-points, spin-polarised): 66 s on 16 vCPUs (AMD EPYC)."]}}